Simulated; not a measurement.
{"formula": "BaTe", "space_group": "Pm-3m", "property": "relaxed structure and formation energy", "method": {"name": "r²SCAN+rVV10", "program": "dft", "known_error": "On compounds with a large volume per atom in our tests, it missed measured formation enthalpies by 0.06 eV per atom and volumes by 1.7% on average. Its competing phases and elements may have used any of our builds. Put on one zero, their energies agreed within 0.13 meV per atom in nine of ten, but about one magnetic run in fifty ended in another state."}, "notes": ["A learned potential took the relaxation's first steps, and DFT finished it. No distortion of lower symmetry was looked for, except any that an order of spins or orbitals brings, so the crystal may be unstable against one.", "The values with spin–orbit coupling rest on a further run, with no atom moved. All the others leave it out.", "The hull is built from a list of measured and predicted phases of these elements, in the same method. Most of those were relaxed by a learned potential and then loosely by DFT, which in a few left the potential's cell as it was.", "The formation energy is relative to bcc Ba and trigonal Te.", "A real form can lie above another if it is made at high pressure or temperature. DFT can also misrank two forms, as r²SCAN puts rutile above anatase, and hcp Co above bcc.", "Without spin–orbit coupling, a narrow gap in r²SCAN+rVV10 of a compound of Sb, Te, Hg or Tl can be too wide as well as too narrow."], "structure": {"cell": {"a": 4.211}, "sites": [["Ba", "1a", 0, 0, 0], ["Te", "1b", 0.5, 0.5, 0.5]], "relaxed_in": "r²SCAN+rVV10", "before_relaxation": {"source": "a calculated one from the Materials Project", "space_group": "Pm-3m", "cell": {"a": 4.262}, "sites": [["Ba", "1a", 0, 0, 0], ["Te", "1b", 0.5, 0.5, 0.5]]}}, "values": {"formation_energy_eV_per_atom": -1.974, "energy_above_hull_meV_per_atom": 140, "cohesive_energy_eV_per_atom": 4.34, "band_gap_eV": 1.11, "gap_is_direct": false, "least_direct_gap_eV": 1.43, "density_g_per_cm3": 5.89, "volume_Å3_per_atom": 37.33, "magnetic_order": "none", "formation_energy_with_spin_orbit_eV_per_atom": -1.967, "band_gap_with_spin_orbit_eV": 1.08, "least_direct_gap_with_spin_orbit_eV": 1.17, "dimensions_of_bonding": 3, "is_polar": false, "nearest_neighbours_Å": {"Ba–Te": 3.65}, "neighbours": {"Ba": "8 Te at 3.65 Å [BaTe₈ cube]", "Te": "8 Ba at 3.65 Å"}, "lowest_mixture_of_other_formulas": [{"formula": "Ba6Te5", "space_group": "C2/m", "share_of_atoms": 0.688, "formation_energy_eV_per_atom": -1.876, "structure_is_from": "Alexandria"}, {"formula": "Ba2Te3", "space_group": "P-1", "share_of_atoms": 0.312, "formation_energy_eV_per_atom": -1.632, "structure_is_from": "Alexandria"}], "energy_above_that_mixture_meV_per_atom": -174}, "measured": ["Measured on BaTe (Fm-3m): cohesive energy 707 kJ/mol (heats of formation).", "Measured on BaTe (Fm-3m): density 5.13 g/cm³ (298 K).", "Measured on BaTe (phase not stated): density 5.13 g/cm³ (cubic).", "Measured on BaTe (NaCl type (B1), Fm-3m): formation enthalpy -266 kJ/mol (298 K).", "Measured on BaTe (Fm-3m): formation enthalpy -64.4 kcal/mol (298 K).", "Measured on BaTe (Fm-3m): formation enthalpy -269.6 kJ/mol.", "Measured on BaTe (Fm-3m): volume 42.62 Å³/atom (diffraction)."], "notes_on_the_results": {"notes": ["Through its 8 Te, Ba shares faces with 6 Ba, edges with 12 Ba, and corners with 8 Ba.", "The crystal lies 140 meV per atom above another structure of this formula, a measured one (COD 9008602) in space group Fm-3m. That structure has a formation energy of −2.114 eV per atom and 43.2 Å³ per atom, and is listed with 2 atoms in its primitive cell. On its own mesh of k-points, that structure's gap is 1.9 eV in r²SCAN+rVV10.", "The relaxed crystal is itself among the listed phases, one from the Materials Project, and the Materials Project or the COD lists a sample in its space group.", "No moments survive from a start with parallel spins.", "The band gap is indirect, from M to Γ. The least direct gap lies at M."]}, "run_times": {"relaxation_and_ground_state": ["r²SCAN+rVV10 single point, 2 runs (2 atoms): 3 s (5×5×5 k-mesh) and 5 s (128 k-points, spin-polarised) on 4 vCPUs (Intel Xeon 6975P-C).", "r²SCAN+rVV10 relaxation, 2 runs (2 atoms): 4 s (500 k-points, 2 steps) and 6 s (128 k-points, 4 steps) on 4 vCPUs (Intel Xeon 6975P-C).", "r²SCAN+rVV10 single point with band energies, 2 runs (2 atoms, 128 k-points): 3 s (bands at 12 k-points) and 11 s (bands at 48 k-points) on 4 vCPUs (AMD EPYC).", "r²SCAN+rVV10+SOC single point with band energies (2 atoms, 5×5×5 k-mesh, bands at 7 k-points): 4 s on 4 vCPUs (AMD EPYC 9R45).", "Together these used 2.4 vCPU-minutes."]}}